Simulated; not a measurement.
{"property": "segregation of a dopant, solute or vacancy to a planar fault", "host": "Ir", "host_structure": "fcc", "fault": "intrinsic stacking fault on (1 1 1)", "guest": "V on a site of Ir", "series": ["Guests on sites of Ir at the intrinsic stacking fault on (1 1 1) in fcc Ir"], "definition": "A segregation energy is that of the cell with the guest at a site, less that with it at the reference, 12.2 Å from the fault's middle. A negative one means that the fault binds the guest.", "method": "r²SCAN, with plane waves and PAW, in a fixed periodic cell of 132 sites, in which the faults lie 24 Å apart and the guest 9.4 Å from its images. The learned potential PET-MAD, which knows no charge, relaxed 15 starts, with the guest or its neighbours pushed off each site. r²SCAN relaxed every atom, from each ideal site, keeping each start's symmetry. The plane waves faded out smoothly about a cutoff of 570 eV, with Gaussian smearing of 0.2 eV, and energies are taken to zero width. It was relaxed on 4×4×1 k-points, and its energy is on 7×7×2. The DFT code's search for lower electronic states ran on each final structure, on the coarser mesh, and included magnetic ones. PBEsol and RPBE repeated the main sites as single points on r²SCAN's structures, at 360 and 360 eV. The structures were scaled by 0.996 for PBEsol and 1.011 for RPBE, which brings the pure host to that functional's own volume. There is no spin–orbit coupling, and no vibration or temperature. Neighbours are listed out to 3.32 Å, or to 1.22 times the nearest one's distance if that is more.", "known_errors": "No segregation energy has been checked directly. The changes that they imply in an intrinsic fault's energy missed their check against four measured alloys of Cu and Ag, with 5 to 10% of solute: all fell, as measured, but the median error was 75% (8 mJ/m²), and the three of Cu fell too far. Wider or longer cells, or denser k-meshes, moved the energies of ten substitutional solutes in nonmagnetic elemental metals by 0.005 eV (5%) on average, and at most by 0.02. Larger cells weren't tried in compounds. A search with three times the starts and no symmetry changed one of 13 cases drawn at random, none of them an interstitial, by over 0.01 eV. That was Ni in TiN, by 0.06, which can leave its site in several directions. A metal's expansion is an estimate, corrected by the finer mesh's stress and a guessed stiffness, and can differ by 0.05 Å from its relaxed structure's.", "segregation_energy_on_the_site_nearest_the_fault's_middle_eV": {"r2SCAN": -0.291, "PBEsol": -0.278, "RPBE": -0.254}, "agreement": "The methods agree on the sign. They span 0.037, or 13% of their mean size.", "sites": [{"height_ang": -1.12, "segregation_energy_eV": {"r2SCAN": -0.291, "PBEsol": -0.278, "RPBE": -0.254}, "r2SCAN": {"without_the_guest": {"stacking": "hexagonal", "neighbours_ang": "9 Ir at 2.718, 3 Ir at 2.741", "bader_charge_e": -0.02}, "neighbours_ang": "3 Ir at 2.672, 9 Ir at 2.693", "move_off_the_site_ang": 0.04, "bader_charge_e": 1.39, "segregation_on_the_coarser_mesh_eV": -0.327}}, {"height_ang": -3.34, "segregation_energy_eV": {"r2SCAN": -0.196, "PBEsol": -0.169, "RPBE": -0.162}, "r2SCAN": {"without_the_guest": {"stacking": "cubic", "neighbours_ang": "6 Ir at 2.715, 6 Ir at 2.719", "bader_charge_e": 0.02}, "neighbours_ang": "3 Ir at 2.652, 6 Ir at 2.677, 3 Ir at 2.721", "move_off_the_site_ang": 0.05, "bader_charge_e": 1.4, "segregation_on_the_coarser_mesh_eV": -0.19}}, {"height_ang": -5.55, "segregation_energy_eV": {"r2SCAN": 0.018}, "r2SCAN": {"without_the_guest": {"stacking": "cubic", "neighbours_ang": "3 Ir at 2.713, 9 Ir at 2.720", "bader_charge_e": 0.0}, "neighbours_ang": "9 Ir at 2.682, 3 Ir at 2.688", "move_off_the_site_ang": 0.0, "bader_charge_e": 1.39, "segregation_on_the_coarser_mesh_eV": 0.057}}, {"height_ang": -10.0, "segregation_energy_eV": {"r2SCAN": -0.009}, "r2SCAN": {"without_the_guest": {"stacking": "cubic", "neighbours_ang": "12 Ir at 2.719", "bader_charge_e": 0.0}, "neighbours_ang": "12 Ir at 2.684", "move_off_the_site_ang": 0.0, "bader_charge_e": 1.39, "segregation_on_the_coarser_mesh_eV": 0.011}}, {"height_ang": -12.22, "role": "the reference", "stands_at_eV": 0.0, "r2SCAN": {"without_the_guest": {"stacking": "cubic", "neighbours_ang": "12 Ir at 2.719", "bader_charge_e": 0.0}, "neighbours_ang": "12 Ir at 2.684", "move_off_the_site_ang": 0.0, "bader_charge_e": 1.39}}], "change_in_the_fault's_energy_for_each_percent_of_those_sites_mJ_per_m2": {"about": "It's an estimate for dilute guests spread at random, with no segregation. One part sums the energies on the 6 atomic planes of Ir nearest the fault, and is uncertain by about 1.4, from the reference alone. The other is from the clean fault's energies in the DFT code under biaxial strains of ±2%, as each per cent changes the lattice by −0.034%, taken as alike along all axes.", "r2SCAN": -22.9, "its_parts": {"from_the_sites": -23.5, "from_the_lattice": 0.6}}, "relaxation_volume_at_the_reference_from_the_cell's_pressure_r2SCAN_ang3": -1.5, "clean_fault_r2SCAN": {"energy_mJ_per_m2": 437, "expansion_along_the_normal_ang": 0.01, "volume_for_each_site_ang3": 14.22}, "perfect_crystal_r2SCAN": {"space_group": "Fm-3m (225)", "unstrained_cell_to_which_the_indices_refer": {"a_ang": 3.845, "b_ang": 3.845, "c_ang": 3.845, "alpha": 90.0, "beta": 90.0, "gamma": 90.0}, "bulk_modulus_at_fixed_shape_and_sites_GPa": 377}, "structures_r2SCAN": {"about": "The atoms are those nearest the guest, in Å from it, with z along the fault's normal.", "cell_ang": [[8.157, -4.709, 0.0], [0.0, 9.419, 0.0], [0.0, 0.0, 24.431]], "at_a_height_of_-1.12_ang": ["V 0.000 0.000 0.000", "Ir 1.357 0.783 2.165", "Ir 0.000 -1.567 2.165", "Ir -1.357 0.783 2.165", "Ir 1.343 2.333 -0.033", "Ir 2.692 -0.004 -0.033", "Ir -1.349 -2.330 -0.033", "Ir 1.349 -2.330 -0.033", "Ir -2.692 -0.004 -0.033", "Ir -1.343 2.333 -0.033", "Ir 1.339 0.773 -2.208", "Ir 0.000 -1.546 -2.208", "Ir -1.339 0.773 -2.208", "Ir -2.720 -1.570 2.208", "Ir 2.720 -1.570 2.208", "Ir 0.000 3.141 2.208", "Ir -2.714 -1.567 -2.241", "Ir 2.714 -1.567 -2.241", "Ir 0.000 3.134 -2.241", "Ir 0.000 0.000 4.408", "Ir 2.717 3.138 2.204", "Ir 4.076 0.784 2.204", "Ir -1.359 -3.922 2.204", "Ir 1.359 -3.922 2.204", "Ir -4.076 0.784 2.204", "Ir -2.717 3.138 2.204", "Ir -4.077 -2.354 -0.034", "Ir 0.000 4.708 -0.034", "Ir 4.077 -2.354 -0.034", "Ir 2.719 3.134 -2.242"], "at_the_reference": ["V 0.000 0.000 0.000", "Ir 1.341 2.322 0.000", "Ir 2.682 0.000 0.000", "Ir -1.341 -2.322 0.000", "Ir 1.341 -2.322 0.000", "Ir -2.682 0.000 0.000", "Ir -1.341 2.322 0.000", "Ir 1.343 0.775 -2.193", "Ir -1.343 -0.775 2.193", "Ir 1.343 -0.775 2.193", "Ir 0.000 -1.550 -2.193", "Ir 0.000 1.550 2.193", "Ir -1.343 0.775 -2.193", "Ir 2.718 1.569 2.214", "Ir -2.718 -1.569 -2.214", "Ir 0.000 -3.139 2.214", "Ir 2.718 -1.569 -2.214", "Ir -2.718 1.569 2.214", "Ir 0.000 3.139 -2.214", "Ir 1.356 0.783 4.432", "Ir -1.356 -0.783 -4.432", "Ir 0.000 -1.566 4.432", "Ir 1.356 -0.783 -4.432", "Ir -1.356 0.783 4.432", "Ir 0.000 1.566 -4.432", "Ir -4.077 -0.788 2.216", "Ir 2.721 3.136 -2.216", "Ir -2.721 -3.136 2.216", "Ir 4.077 0.788 -2.216", "Ir -1.356 -3.925 -2.216"]}, "run_times": ["r²SCAN relaxation of the perfect crystal, in the DFT code (1 atoms): 14 s on 8 vCPUs (AMD EPYC).", "r²SCAN relaxation of a fault, with single points of it and of the perfect crystal, in the DFT code, in which at least one calculation stopped for want of memory (11 atoms): 489 s on 16 vCPUs (AMD EPYC).", "a search of a guest's sites and forms on the learned potential PET-MAD (132 atoms): 66 s on 16 vCPUs (AMD EPYC).", "r²SCAN runs of the wide cell without a guest, in the DFT code, 2 runs (132 atoms): 144 to 470 s each on 16 vCPUs (AMD EPYC).", "r²SCAN relaxation and single point of a guest at one site, in the DFT code (132 atoms): 1,068 s on 32 vCPUs (AMD EPYC).", "r²SCAN relaxation and single point of a guest at one site, in the DFT code, 5 runs (132 atoms): 2,090 to 3,745 s each on 16 vCPUs (AMD EPYC, Intel Xeon).", "PBEsol search for the perfect crystal's volume, in the DFT code (1 atoms): 5 s on 8 vCPUs (AMD EPYC).", "PBEsol single points on r²SCAN's structures, in the DFT code, 3 runs (132 atoms): 503 to 968 s each on 16 vCPUs (AMD EPYC).", "RPBE search for the perfect crystal's volume, in the DFT code (1 atoms): 4 s on 8 vCPUs (AMD EPYC).", "RPBE single points on r²SCAN's structures, in the DFT code, 3 runs (132 atoms): 425 to 990 s each on 16 vCPUs (AMD EPYC)."]}